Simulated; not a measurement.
{"formula": "Mg3(AsO4)2", "space_group": "I-4", "property": "band gap under pressure", "method": {"name": "r²SCAN, from cells of slightly less and more volume with the shape and atoms relaxed, at 0 K", "program": "dft", "known_error": "In our tests of r²SCAN on nine mostly stiff crystals without moments, the gap's dE/d ln V was on average 1.0 eV from the measured one and its dE/dP 7 meV per GPa, though a soft crystal's error per GPa can be many times that."}, "notes": ["The remaining notes are on the crystal's structure and ground state.", "The gap in r²SCAN is typically 20 to 30% too narrow, by our tests."], "caution": "The crystal's structure or ground state is in some doubt; see the notes after the results.", "structure": {"cell": {"a": 6.799, "c": 18.843}, "sites": [["Mg", "2a", 0, 0, 0], ["Mg", "4e", 0, 0, 0.2712], ["Mg", "4f", 0, 0.5, 0.0224], ["Mg", "8g", 0.2437, 0.247, 0.374], ["As", "2b", 0, 0, 0.5], ["As", "2c", 0, 0.5, 0.25], ["As", "8g", 0.1541, 0.7519, 0.8744], ["O", "8g", 0.0064, 0.2769, 0.9456], ["O", "8g", 0.0101, 0.2034, 0.8096], ["O", "8g", 0.0414, 0.2705, 0.0976], ["O", "8g", 0.0479, 0.2191, 0.644], ["O", "8g", 0.051, 0.2923, 0.2951], ["O", "8g", 0.0598, 0.2096, 0.4569]], "relaxed_in": "r²SCAN", "starting_structure": "a calculated one from the Materials Project"}, "values": {"gap_slope_with_pressure_meV_per_GPa": 51.5, "gap_slope_with_log_volume_eV": -5.94, "least_direct_gap_slope_with_log_volume_eV": -5.85, "hydrostatic_bulk_modulus_GPa": 115}, "ground_state": {"method": "r²SCAN", "program": "dft", "energy_above_hull_meV_per_atom": 0, "band_gap_eV": 4.22, "magnetic_order": "none"}, "notes_on_the_results": {"notes": ["With 2% less and more volume (steps of 0.02 in ln V), and the shape and atoms relaxed, the pressure changes by +2.41 and −2.20 GPa, which is a bulk modulus of 115 GPa. Each 1% of volume changes a by 0.22% and c by 0.56%.", "The r²SCAN gap changes by +120 meV when squeezed and by −118 meV when stretched, so dE/d ln V is −5.94 eV and dE/dP is 51.5 meV per GPa.", "The least direct gap changes by +117 meV when squeezed and by −117 meV when stretched, so its dE/d ln V is −5.85 eV and its dE/dP is 50.8 meV per GPa.", "The remaining notes are on the crystal's structure and ground state.", "Only estimates put some other structures of this formula higher, so one may still be lower. They rest partly on a stored DFT result in the DFT code's r²SCAN+D3, shifted by a fit to the scale of the DFT code's r²SCAN, and partly on structures that a learned potential relaxed, and DFT didn't."]}, "run_times": {"this_property": ["r²SCAN relaxation in a fixed cell, 5 runs (39 atoms, 100 k-points): from 28 s (2 steps) to 1.9 min (5 steps) on 16 vCPUs (Intel Xeon), summing to 5.4 min.", "r²SCAN single point with band energies, 3 runs (39 atoms, 32 k-points, bands at 37 k-points): 25 to 31 s each on 16 vCPUs (Intel Xeon), summing to 82 s.", "Together these used 1.8 vCPU-hours."]}}